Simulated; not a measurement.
{"formula": "Tl2InUI6", "space_group": "R3", "property": "effective masses", "method": {"name": "r²SCAN+U without spin–orbit coupling or phonons, as the bare bands' conductivity masses, averaged over each edge's carriers at 300 K", "program": "The DFT code and BoltzTraP2 26.3.1"}, "notes": ["A carrier's mass is the harmonic mean over directions.", "The distance to the next band is the least at one k-point, among the states within 0.1 eV of the edge.", "A density-of-states mass is that of one band with both spins which would hold as many carriers.", "The moments are held in their order, which a real crystal may have lost at 300 K. Another order, even of nearly the same energy, can halve or double a heavy mass.", "These masses can depend strongly on the U, and with the same U two codes differed by a quarter in one of our tests. Real carriers in such a crystal may hop as small polarons, which are left out.", "In reality an actinide's 5f bands are much changed by spin–orbit coupling and by correlation, which are left out, so the figures for any edge that is made of them are only a rough guide.", "Coordinates of k are in the reciprocal axes of the conventional cell.", "The remaining notes are on the crystal's structure and ground state.", "The ground state's moments on uranium are the spins alone, without the orbital moments that spin–orbit coupling brings. The real moments on uranium, and their order, may be quite different, or they may vanish.", "In our tests on UO₂, CeO₂ and CeF₃, the gap in r²SCAN+U was about 1 to 3 eV too narrow (against the measured gaps in Chen and Kaltsoyannis, J. Phys. Chem. C 126, 11426, 2022; Lukens et al., Chemical Science, 2023; and Itoh et al., Journal of Luminescence, 2009).", "With spin–orbit coupling a gap in r²SCAN+U is usually too narrow, so it needn't be nearer the real one than the gap without.", "r²SCAN+U can choose the wrong magnetic order, or give one to a crystal that really has none."], "caution": "Some of these results are doubtful; see the notes after them.", "values": {"electron_mass_mₑ": 1.3, "electron_masses_by_direction_mₑ": {"in the ab plane": 1.6, "along c": 0.99}, "electron_density_of_states_mass_mₑ": 1.7, "effective_density_of_conduction_states_at_300_K_per_cm3": 5.4e+19, "conduction_bottom_at": "zone-boundary point k = (0.5, 0, 0.5)", "distance_to_the_next_conduction_band_of_its_spin_eV": 0.11, "distance_to_the_conduction_bottom_of_the_other_spin_eV": 0.37, "hole_mass_mₑ": 4.8, "hole_masses_by_direction_mₑ": {"in the ab plane": 4.1, "along c": 7.0}, "hole_density_of_states_mass_mₑ": 1.8, "effective_density_of_valence_states_at_300_K_per_cm3": 6.2e+19, "valence_top_at": "zone-boundary point k = (0, 0, 1.5)", "distance_to_the_next_valence_band_of_its_spin_eV": 0.04, "distance_to_the_valence_top_of_the_other_spin_eV": 0.67}, "structure": {"cell": {"a": 8.664, "c": 22.364}, "sites": [["Tl", "3a", 0, 0, 0], ["Tl", "3a", 0, 0, 0.4885], ["In", "3a", 0, 0, 0.1964], ["U", "3a", 0, 0, 0.6888], ["I", "9b", 0.009, 0.3866, 0.4321], ["I", "9b", 0.0525, 0.6805, 0.268]], "relaxed_in": "r²SCAN+U (U = 1 eV on uranium)", "starting_structure": "a calculated one from the Alexandria database"}, "ground_state": {"method": "r²SCAN+U", "program": "dft", "energy_above_hull_meV_per_atom": 40, "magnetic_order": "ferromagnetic", "kind_of_order_is_decided_in_this_method": false}, "notes_on_the_results": {"notes": ["The remaining notes are on the crystal's structure and ground state.", "The magnetic order is undecided, since the lowest states are too close to rank with confidence. The spins lie 8.7 Å or more apart and hardly couple, so they would be paramagnetic at all but the lowest temperatures.", "The gap depends on the order: in r²SCAN+U and on the same k-points, another state, with opposed spins and no net moment, has a gap that is 0.17 eV wider."], "on_the_method": {"known_error": "We have no test on magnets or on bands as narrow as its holes', whose masses depend strongly on the functional and the U, and whose real carriers often hop as small polarons."}}, "run_times": {"this_property": ["r²SCAN+U single point with band energies, 5 runs (10 atoms, 128 k-points, spin-polarised): from 31 s (bands at 23 k-points) to 10 min (bands at 320 k-points) on 16 vCPUs, summing to 23 min.", "BoltzTraP2, band interpolation and Boltzmann transport (10 atoms, 10 bands, 439 irreducible k-points): 5 s on 4 vCPUs (AMD EPYC).", "Together these used 6.2 vCPU-hours."]}}